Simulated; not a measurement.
{"formula": "La3N2Br", "space_group": "P6_3/mmc", "property": "relaxed structure and formation energy", "method": {"name": "r²SCAN", "program": "dft", "known_error": "On compounds other than oxides and halides in our tests, it missed measured formation enthalpies by 0.06 eV per atom and volumes by 1.6% on average. Its competing phases and elements may have used any of our builds. Put on one zero, their energies agreed within 0.13 meV per atom in nine of ten, but about one magnetic run in fifty ended in another state."}, "notes": ["A learned potential took the relaxation's first steps, and DFT finished it. No distortion of lower symmetry was looked for, except any that an order of spins or orbitals brings, so the crystal may be unstable against one.", "The hull is built from a list of measured and predicted phases of these elements, in the same method. Most of those were relaxed by a learned potential and then loosely by DFT, which in a few left the potential's cell as it was.", "The states at the Fermi level are averaged over about 0.1 eV.", "A label such as La1 counts that element's sites, in the structure's order.", "The formation energy is relative to double hcp La, N₂ molecules and solid Br₂.", "Our list of phases has no other structure of this formula, so none was compared."], "structure": {"cell": {"a": 3.788, "c": 21.126}, "sites": [["La", "2a", 0, 0, 0], ["La", "4f", "1/3", "2/3", 0.134], ["N", "4f", "1/3", "2/3", 0.5786], ["Br", "2b", 0, 0, 0.25]], "relaxed_in": "r²SCAN", "before_relaxation": {"source": "a guess, made by putting other elements into another crystal's structure, and relaxing or resizing it with learned potentials", "space_group": "P6_3/mmc", "cell": {"a": 3.79, "c": 20.916}, "sites": [["La", "2a", 0, 0, 0], ["La", "4f", "1/3", "2/3", 0.1351], ["N", "4f", "1/3", "2/3", 0.581], ["Br", "2b", 0, 0, 0.25]]}}, "values": {"formation_energy_eV_per_atom": -1.642, "energy_above_hull_meV_per_atom": 0, "cohesive_energy_eV_per_atom": 5.43, "band_gap_eV": 0.0, "states_at_fermi_level_per_eV_per_atom": 0.41, "unenhanced_sommerfeld_coefficient_mJ_per_K2_per_mol_of_atoms": 0.96, "density_g_per_cm3": 6.64, "volume_Å3_per_atom": 21.88, "magnetic_order": "none", "dimensions_of_bonding": 3, "is_polar": false, "nearest_neighbours_Å": {"La–N": 2.48, "La–Br": 3.29}, "neighbours": {"La1": "6 N at 2.75 Å [LaN₆ octahedron]", "La2": "3 N at 2.48 Å and 3 Br at 3.29 Å [LaN₃Br₃ octahedron, angles 70 to 100°]", "N": "6 La (3 at 2.48 and 3 at 2.75 Å)", "Br": "6 La at 3.29 Å"}, "shortest_distances_of_other_pairs_Å": {"La–La": 3.58}, "lowest_mixture_of_other_formulas": [{"formula": "La2NBr", "space_group": "P6_3/mmc", "share_of_atoms": 0.667, "formation_energy_eV_per_atom": -1.689, "structure_is_from": "OQMD"}, {"formula": "LaN", "space_group": "I4mm", "share_of_atoms": 0.333, "formation_energy_eV_per_atom": -1.531, "structure_is_from": "our own calculations"}], "energy_above_that_mixture_meV_per_atom": -5}, "notes_on_the_results": {"notes": ["Through its 6 N, La1 shares edges with 12 La, and corners with 6 La (La–N–La 171°). Through its 3 N and 3 Br, La2 shares a face with 1 La, edges with 9 La, and corners with 9 La (La–N/Br–La 141 to 171°).", "The LaN in the mixture lies 12 meV per atom below a measured form, which is in space group Fm-3m (COD 1537959).", "The relaxed crystal is itself among the listed phases, one built by analogy with a form of Nd₃N₂Br.", "No lower state came from starting with parallel spins."]}, "run_times": {"relaxation_and_ground_state": ["The learned potential PET-MAD, first guess at the structure, which DFT may not use (12 atoms): 8 s on 4 vCPUs (AMD EPYC).", "r²SCAN single point, 5 runs (12 atoms): from 20 s (162 k-points, light settings) to 39 s (162 k-points, spin-polarised, light settings) on 4 vCPUs (Intel Xeon), summing to 2.6 min.", "r²SCAN relaxation (12 atoms, 200 k-points, 5 steps): 13 s on 16 vCPUs (Intel Xeon).", "r²SCAN single point with band energies (12 atoms, 242 k-points, bands at 114 k-points): 22 s on 16 vCPUs (Intel Xeon).", "Together these used 20 vCPU-minutes."]}}